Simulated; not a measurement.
{"formula": "MoN", "space_group": "P6_3/mmc", "property": "dilute substitutional solute", "of": {"solute": "Sr", "on_the_site_of": "Mo"}, "method": {"name": "r²SCAN supercell, relaxed in a fixed cell and corrected for its strain", "program": "dft", "known_error": "In pure non-magnetic metals, plain r²SCAN missed 22 measured heats of solution by 0.13 eV on average and up to 0.5, 32 changes of volume by 0.6 Å³ and up to 3.8, with transition metals' the worst, and 18 bindings with a vacancy by 0.07 eV and up to 0.2, and all three heats at saturation were 0.3 to 0.7 eV too high; no compound was checked."}, "notes": ["One atom of Sr took the place of one of Mo in a supercell of 96 atoms that repeats every 9.9 Å, and the atoms were relaxed in the fixed cell. Each of two unlike sites was calculated.", "No site between the atoms was calculated. Each relaxation kept its starting symmetry, so a lower form with less would have been missed. Zero-point motion and the entropy of vibrations are left out.", "An element's sites are numbered in the order in which the structure lists them."], "caution": "Some of these results are doubtful; see the notes after them.", "values": {"replaces": "Mo", "site": ["Mo", "2a", 0, 0, 0], "heat_of_solution_from_its_element_eV": 1.23, "chemical_potential_of_the_replaced_atom_for_that_heat_from_its_element_eV": 0.0, "heat_of_solution_at_saturation_eV": 3.1, "change_of_volume_Å3_per_solute_atom": 10.5}, "structure": {"cell": {"a": 2.846, "c": 11.392}, "sites": [["Mo", "2a", 0, 0, 0], ["Mo", "2b", 0, 0, 0.25], ["N", "4f", "1/3", "2/3", 0.1302]], "relaxed_in": "r²SCAN", "starting_structure": "a calculated one from the Materials Project"}, "ground_state": {"method": "r²SCAN", "program": "dft", "energy_above_hull_meV_per_atom": 47, "magnetic_order": "none"}, "notes_on_the_results": {"notes": ["Its heat of solution on Mo1 is 1.23 eV, counted from fcc Sr (space group Fm-3m, ferromagnetic in r²SCAN, unlike the real metal; the moments lower it by about 8 meV per atom). That is for the growth of the host that favours the solute most, with a chemical potential, counted from the element at 0 K, of 0.00 eV for Mo, in equilibrium with solid Mo₅N₆ (structure by analogy). It would be 2.76 eV on Mo2. At saturation the heat on Mo1 is 3.10 eV, with chemical potentials, counted from the elements at 0 K, of −1.87 eV for Sr and 0.00 eV for Mo, in equilibrium with elemental Mo and solid Sr₂Mo₆N₉ from our own calculations. The higher that is, the less dissolves there. The other elements' sites weren't calculated, and may be cheaper. The host lies 47 meV per atom above its competing phases, which set the chemical potentials. Its own atoms' are on average that much higher, and one element's may be several times that, which would shift the heats.", "Relaxing moves the nearest atoms: 6 N by 0.14 Å outwards on average. By the cell's stress and the host's bulk modulus, each atom of Sr would swell the crystal by 10.5 Å³, or 105% of a mean atom's volume. For the fixed cell's strain, 0.09 eV has been taken off its energy there. For so large a misfit, larger cells changed the heats by up to 0.2 eV in our tests. No moment was put on the solute.", "The remaining notes are on the crystal's structure and ground state.", "Another structure of this formula, a measured one (COD 1532798) in space group P6_3mc, lies 14 meV per atom below the crystal."]}, "run_times": {"this_property": ["Choice of a supercell: 2 s on 16 vCPUs (Intel Xeon).", "r²SCAN single point, 3 runs (8 atoms, 2,160 k-points): 9 to 11 s each on 4 vCPUs (AMD EPYC), summing to 30 s.", "r²SCAN single point, 4 runs (96 atoms): from 48 s (3×3×3 k-mesh, spin-polarised) to 2.5 min (180 k-points) on 16 vCPUs (AMD EPYC), summing to 6.3 min.", "r²SCAN relaxation in a fixed cell, 4 runs (96 atoms, 3×3×3 k-mesh): from 29 s (4 steps) to 72 s (7 steps) on 16 vCPUs, summing to 3.3 min.", "Together these used 2.6 vCPU-hours.", "Its runs, timed or not, include those on the perfect crystal, but not any shared ones behind its elements' energies and its competing phases."]}}